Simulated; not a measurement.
{"formula": "HfTi2Ta", "space_group": "P4/mmm", "property": "altermagnetism and spin splitting", "method": {"name": "r²SCAN", "program": "dft", "known_error": "Its classing of a given order agreed with a second analysis for all 137 antiferromagnets in our tests, so it is as sure as the calculated order and structure."}, "notes": ["The values leave out spin–orbit coupling.", "The remaining notes are on the crystal's structure and ground state.", "r²SCAN can give a metal moments that are too large, or that the real one lacks, and can choose the wrong order."], "values": {"is_altermagnet": false, "largest_spin_moment_within_a_sphere_μB": 1.15}, "structure": {"cell": {"a": 3.368, "c": 6.691}, "sites": [["Hf", "1a", 0, 0, 0], ["Ti", "2h", 0.5, 0.5, 0.2746], ["Ta", "1b", 0, 0, 0.5]], "relaxed_in": "r²SCAN", "starting_structure": "a calculated one from the Alexandria database"}, "ground_state": {"method": "r²SCAN", "program": "dft", "energy_above_hull_meV_per_atom": 69, "magnetic_order": "antiferromagnetic"}, "notes_on_the_results": {"notes": ["In the calculated order, spins are opposed in all of the Ti–Ti pairs at 3.02 Å and in all at 3.37 Å. The real crystal's pattern can be another.", "It isn't an altermagnet, since a translation takes one spin's atoms to the other's, which makes the two spins' bands the same at every k-point. None of the orders that were searched is one."]}}